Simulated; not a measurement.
{"formula": "CsNa2Cu3P2", "space_group": "R-3m", "property": "spin–orbit splittings at the band edges", "method": {"name": "r²SCAN with spin–orbit coupling", "program": "dft", "known_error": "In our tests on 11 semiconductors with no atom heavier than tellurium, r²SCAN's split-off energies were typically 5% under the measured ones (in Carrier and Wei, arXiv:cond-mat/0403409), while its gaps are usually too narrow, and its spin splittings have had only one test against measurement (Sakano et al., arXiv:1205.3005)."}, "notes": ["The bands, and so the gap, were made self-consistent with spin–orbit coupling, with no atom moved.", "The crystal has an inversion, which with time reversal keeps every level twofold, so no band's spins are split.", "Coordinates of k are in the reciprocal axes of the conventional cell."], "values": {"r²SCAN_gap_without_the_coupling_eV": 0.53, "r²SCAN_gap_with_the_coupling_eV": 0.52, "valence_top_at": "zone-boundary point k = (0, 0, 1.5)", "conduction_bottom_at": "zone-boundary point k = (0, 0, 1.5)", "valence_spin_splitting_meV": 0, "valence_spin_splitting_coefficient_α_eV_Å": 0, "conduction_spin_splitting_meV": 0, "conduction_spin_splitting_coefficient_α_eV_Å": 0}, "structure": {"cell": {"a": 5.228, "c": 23.025}, "sites": [["Cs", "3a", 0, 0, 0], ["Na", "6c", 0, 0, 0.4293], ["Cu", "9d", 0.5, 0, 0.5], ["P", "6c", 0, 0, 0.2391]], "relaxed_in": "r²SCAN", "starting_structure": "a calculated one, made by putting other elements into a structure from the Materials Project or the Crystallography Open Database and relaxing it with the learned potential PET-OMat"}, "ground_state": {"method": "r²SCAN", "program": "dft", "energy_above_hull_meV_per_atom": 0, "magnetic_order": "none"}, "notes_on_the_results": {"notes": ["Without the coupling, neither edge is a threefold level that lies clear of the other bands, so no split-off energy is given.", "The remaining notes are on the crystal's structure and ground state.", "At its size, the gap in r²SCAN is typically 20 to 40% too narrow, by our tests, and can be under half the real one."]}, "run_times": {"this_property": ["r²SCAN+SOC single point with band energies (8 atoms, 108 k-points, with a search for the band edges over many further k-points): 13 s on 16 vCPUs (Intel Xeon)."]}}